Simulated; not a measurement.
{"formula": "CaScO(AsO4)", "space_group": "C2/c", "property": "Seebeck coefficient against doping and temperature", "of": {"carriers": "electrons"}, "method": {"name": "Boltzmann equation at a constant relaxation time, on r²SCAN's bands with spin–orbit coupling", "program": "The DFT code and BoltzTraP2 26.3.1", "known_error": "In our only tests with gaps over 1 eV in r²SCAN, on three oxides and TiCoSb, whose gaps reach 2.2 eV, it fell short of all 14 measured coefficients, typically by a third."}, "notes": ["BoltzTraP2 interpolated the bands from 486 k-points that symmetry leaves distinct, and misses further points near the edges by about 1 meV.", "Each mass is that of one parabolic band with as many electrons and the same conductivity or Seebeck coefficient.", "The values without an axis are for grains of all orientations side by side. In so low a symmetry the axes are the conductivity's principal ones, which are found anew at each doping and temperature.", "While one sign of carrier conducts, the coefficient depends on how the relaxation time changes with energy, and not on its length. The second set of values has scattering in proportion to the density of states, which in doped crystals missed measurements by more, nearly always falling short, and sometimes had the wrong sign.", "The highest power factor is sought among the dopings of 10¹⁷ to 10²¹ per cm³ that give the coefficient the carriers' own sign, and leave the Fermi level within 0.5 eV of the gap.", "Doping only moves the Fermi level in the static crystal's bands, which is crude at 10²¹ per cm³. Phonon drag and polarons are left out, and whether the crystal can be so doped or so heated isn't calculated.", "The remaining notes are on the crystal's structure and ground state.", "The gap in r²SCAN is typically 20 to 30% too narrow, by our tests."], "caution": "Some of these results are doubtful; see the notes after them.", "structure": {"cell": {"a": 6.837, "b": 9.097, "c": 7.242, "beta": 112.54}, "sites": [["Ca", "4e", 0, 0.3233, 0.25], ["Sc", "4a", 0, 0, 0], ["As", "4e", 0, 0.6745, 0.25], ["O", "4e", 0, 0.0846, 0.25], ["O", "8f", 0.1122, 0.2187, 0.6254], ["O", "8f", 0.1711, 0.4393, 0.9204]], "relaxed_in": "r²SCAN", "starting_structure": "a calculated one from the Alexandria database"}, "values": {"net_doping_per_cm3": [1e+18, 1e+19, 1e+20, 1e+21], "seebeck_coefficient_microvolt_per_K": {"300 K": [-408, -217, -72, null], "600 K": [-500, -304, -130, null], "900 K": [-554, -358, -173, null]}, "seebeck_coefficient_with_scattering_by_density_of_states_microvolt_per_K": {"300 K": [-357, -172, -43, null], "600 K": [-447, -253, -86, null], "900 K": [-499, -302, -122, null]}, "seebeck_coefficient_by_axis_microvolt_per_K": {"best conducting": {"300 K": [-409, -218, -72, null], "600 K": [-500, -305, -130, null], "900 K": [-555, -358, -174, null]}, "second": {"300 K": [-408, -217, -71, null], "600 K": [-500, -304, -129, null], "900 K": [-554, -357, -173, null]}, "third": {"300 K": [-408, -217, -71, null], "600 K": [-499, -304, -129, null], "900 K": [-554, -357, -173, null]}}, "conductivity_over_relaxation_time_1e18_per_ohm_m_s": {"300 K": [0.053, 0.53, 4.9, null], "600 K": [0.05, 0.5, 4.7, null], "900 K": [0.047, 0.47, 4.5, null]}, "conductivity_over_relaxation_time_by_axis_1e18_per_ohm_m_s": {"best conducting": {"300 K": [0.057, 0.56, 5.3, null], "600 K": [0.054, 0.53, 5.1, null], "900 K": [0.051, 0.51, 4.9, null]}, "second": {"300 K": [0.056, 0.56, 5.2, null], "600 K": [0.053, 0.53, 5.0, null], "900 K": [0.05, 0.5, 4.8, null]}, "third": {"300 K": [0.046, 0.46, 4.3, null], "600 K": [0.044, 0.43, 4.1, null], "900 K": [0.041, 0.41, 3.9, null]}}, "fermi_level_above_the_conduction_band_bottom_eV": {"300 K": [-0.06, 0.01, 0.14, null], "600 K": [-0.17, -0.05, 0.12, null], "900 K": [-0.31, -0.12, 0.09, null]}, "conductivity_mass_in_electron_masses": {"300 K": [0.53, 0.54, 0.57, null], "600 K": [0.56, 0.56, 0.6, null], "900 K": [0.59, 0.6, 0.62, null]}, "seebeck_mass_in_electron_masses": {"300 K": [0.52, 0.52, 0.53, null], "600 K": [0.53, 0.53, 0.54, null], "900 K": [0.54, 0.54, 0.54, null]}, "highest_power_factor_over_relaxation_time_1e10_W_per_m_K2_s": {"300 K": 2.9, "600 K": 7.9, "900 K": 14}, "doping_at_that_power_factor_per_cm3": {"300 K": 3e+19, "600 K": 9e+19, "900 K": 2e+20}, "seebeck_coefficient_at_that_power_factor_microvolt_per_K": {"300 K": -136, "600 K": -137, "900 K": -142}, "gap_of_these_bands_eV": 3.68}, "ground_state": {"method": "r²SCAN", "program": "dft", "energy_above_hull_meV_per_atom": 24, "magnetic_order": "none"}, "notes_on_the_results": {"notes": ["The bands have a gap of 3.68 eV, against a gap of 3.68 eV without spin–orbit coupling.", "Within 0.3 eV of their bottom, the conduction bands have minima at Γ (one valley).", "A null Seebeck coefficient at one doping is where the Fermi level would lie over 0.5 eV beyond the gap, which wasn't calculated."]}, "run_times": {"this_property": ["r²SCAN+SOC single point with band energies, 3 runs (16 atoms, 48 k-points): from 18 s (bands at 63 k-points) to 2.0 min (bands at 269 k-points) on 16 vCPUs, summing to 3.0 min.", "BoltzTraP2, band interpolation and Boltzmann transport (16 atoms, 7 bands, 486 irreducible k-points): 6 s on 4 vCPUs (AMD EPYC).", "BoltzTraP2, band interpolation and search for valleys (16 atoms, 7 bands, 486 irreducible k-points): 4 s on 4 vCPUs (AMD EPYC).", "Together these used 48 vCPU-minutes."]}}